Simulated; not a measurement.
{"formula": "CdUF6", "space_group": "Fm-3m", "property": "Bader charges", "method": {"name": "r²SCAN+U (U = 1 eV on uranium), with Bader's analysis of the density", "program": "our DFT code", "known_error": "In our tests on over 100 crystals, our DFT code's and VASP's mean charges of an element differed by 0.01 e in the median, and by about 0.3 e at most, in perchlorates, where our DFT code's match a calculation with all the electrons."}, "notes": ["A Bader charge is not an oxidation state: in a salt it's usually smaller, and in an alloy it also counts how the atoms share the space.", "Our own script averages the atoms' charges, and gives any maximum of the density on a bond between two like atoms of a non-metal or metalloid to those atoms.", "The values leave out spin–orbit coupling.", "The remaining notes are on the crystal's structure and ground state.", "The ground state's moments on uranium are the spins alone, without the orbital moments that spin–orbit coupling brings. The real moments on uranium, and their order, may be quite different, or they may vanish.", "An order of f orbitals can distort a crystal far more here than it really does.", "In our tests on UO₂, CeO₂ and CeF₃, the gap in r²SCAN+U was about 1 to 3 eV too narrow (against the measured gaps in Chen and Kaltsoyannis, J. Phys. Chem. C 126, 11426, 2022; Lukens et al., Chemical Science, 2023; and Itoh et al., Journal of Luminescence, 2009).", "With spin–orbit coupling a gap in r²SCAN+U is usually too narrow, so it needn't be nearer the real one than the gap without.", "r²SCAN+U can choose the wrong magnetic order, or give one to a crystal that really has none."], "caution": "The crystal's structure or ground state is in some doubt; see the notes after the results.", "values": {"mean_charges_e": {"Cd": 1.57, "U": 2.89, "F": -0.74}, "mean_basin_volumes_Å3": {"Cd": 14.5, "U": 17.8, "F": 17.6}}, "structure": {"cell": {"a": 8.816}, "sites": [["Cd", "4a", 0, 0, 0], ["U", "4b", 0.5, 0.5, 0.5], ["F", "24e", 0.252, 0, 0]], "relaxed_in": "r²SCAN+U (U = 1 eV on uranium)", "starting_structure": "a calculated one, made by putting other elements into a structure from the Materials Project or the Crystallography Open Database and relaxing it with the learned potential PET-OMat"}, "ground_state": {"method": "r²SCAN+U", "program": "our DFT code", "energy_above_hull_meV_per_atom": 89, "magnetic_order": "ferromagnetic", "kind_of_order_is_decided_in_this_method": false}, "notes_on_the_results": {"notes": ["The basins leave out 19% of the cell, where the density is under 0.001 electrons per bohr³.", "The remaining notes are on the crystal's structure and ground state.", "The crystal lies 89 meV per atom above another structure of this formula, one from our own calculations in space group P2_1/m.", "The magnetic order is undecided, since the lowest states are too close to rank with confidence.", "The gap depends on the order: in r²SCAN+U and on the same k-points, another state, with opposed spins and no net moment, has a gap that is 0.07 eV wider.", "An order of the f orbitals strains the crystal by up to 1.8% and shifts atoms by up to 0.02 Å, which is averaged out in the structure that is given."]}, "run_times": {"this_property": ["Our DFT code, r²SCAN+U single point with Bader charges (8 atoms, 6×6×6 k-mesh, spin-polarised): 33 s on 4 vCPUs (Intel Xeon)."]}}